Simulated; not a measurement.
{"formula": "Ca6Ni2Ag", "space_group": "Immm", "property": "plasma frequency and Fermi velocity", "method": {"name": "r²SCAN", "program": "The DFT code and BoltzTraP2 26.3.1", "known_error": "In our tests on 28 metals, its plasma frequencies missed the measured ones by 13% in the median and were mostly too high, most of all in the magnets Fe and FeSn, at 1.7 and 2.6 times the measured."}, "notes": ["BoltzTraP2 interpolated the bands from 216 irreducible k-points. The sums over the Fermi surface are at 300 K, without spin–orbit coupling. The plasma frequency is Drude's, unscreened. All electrons are taken to have one mean free path λ, which isn't calculated. Correlations that make electrons heavier are left out."], "values": {"plasma_frequency_eV": 2.44, "rms_fermi_velocity_1e5_m_per_s": 3.11, "resistivity_times_mean_free_path_1e-16_ohm_m2": 27.4, "lowest_plasma_frequency_eV": 2.42, "highest_plasma_frequency_eV": 2.45, "resistivity_times_mean_free_path_along_best_axis_1e-16_ohm_m2": 26.6, "resistivity_times_mean_free_path_along_worst_axis_1e-16_ohm_m2": 28.0}, "structure": {"cell": {"a": 9.725, "b": 9.97, "c": 10.468}, "sites": [["Ca", "8l", 0, 0.2977, 0.2224], ["Ca", "8m", 0.1933, 0, 0.1764], ["Ca", "8n", 0.2927, 0.3189, 0], ["Ni", "4g", 0, 0.1168, 0], ["Ni", "4i", 0, 0, 0.3908], ["Ag", "2b", 0, 0.5, 0.5], ["Ag", "2d", 0.5, 0, 0.5]], "relaxed_in": "r²SCAN", "starting_structure": "a calculated one from the Alexandria database"}, "ground_state": {"method": "r²SCAN", "program": "dft", "energy_above_hull_meV_per_atom": 54, "magnetic_order": "none"}, "notes_on_the_results": {"notes": ["The plasma frequency is 2.45 eV along b, 2.43 along a and 2.42 along c, with a root mean square of 2.44. On their own k-mesh, these sums have 0.66 states per eV and atom at the Fermi level.", "The resistivity times λ is 26.6 × 10⁻¹⁶ Ω m² along a, 27.6 along b and 28.0 along c, with a harmonic mean of 27.4."]}, "run_times": {"this_property": ["r²SCAN single point with band energies, 5 runs (18 atoms, 96 k-points): from 30 s to 98 s (both of those: bands at 320 k-points) on 16 vCPUs, summing to 4.6 min.", "BoltzTraP2, band interpolation and Boltzmann transport, 3 runs (18 atoms, 9 bands): from 3 s (38 irreducible k-points) to 3 s (216 irreducible k-points) on 4 vCPUs (AMD EPYC), summing to 9 s.", "Together these used 74 vCPU-minutes."]}}